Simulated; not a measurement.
{"formula": "TlCl", "space_group": "Pm-3m", "property": "an insulator's quasiparticle gap, as photoemission measures it", "method": {"name": "G₀W₀, starting from the crystal as relaxed in r²SCAN+rVV10", "program": "dft", "settings": {"start": "HSE06"}, "as_run": ["G₀W₀ from HSE06, by the DFT code, on the structure that r²SCAN+rVV10 relaxed in the DFT code, with the screening's full dependence on frequency and without spin–orbit coupling or phonons."], "by_quantity": ["band gap, least direct gap: G₀W₀ from HSE06"], "in_general": "One step of many-body perturbation theory corrects a starting functional's band edges for screened exchange and correlation. Excitons, phonons and spin–orbit coupling, which usually lower absorption edges, are left out. Started from r²SCAN it averaged 0.1 eV above 24 simple solids' measured gaps, and started from HSE06 0.3, scattering by 0.2. From r²SCAN, shallow filled d levels left gaps too narrow, by 1.4 eV in CuCl and 0.5 in ZnO, probably partly because our basis is incomplete. The DFT code calculates the quasiparticle levels. Our own scripts extrapolate them in plane waves and k-points, interpolate the corrections onto the crystal's denser bands, and for heavy atoms may estimate spin–orbit coupling from its effect in r²SCAN."}, "notes": ["G₀W₀ from HSE06, by the DFT code, on the structure that r²SCAN+rVV10 relaxed in the DFT code, with the screening's full dependence on frequency and without spin–orbit coupling or phonons."], "structure": {"cell": {"a": 3.794}, "sites": [["Tl", "1a", 0, 0, 0], ["Cl", "1b", 0.5, 0.5, 0.5]], "relaxed_in": "r²SCAN+rVV10", "starting_structure": "a measured one from the Crystallography Open Database"}, "values": {"band_gap_by_G₀W₀_from_HSE06_in_eV": 3.77, "least_direct_gap_by_G₀W₀_from_HSE06_in_eV": 3.77, "excess_of_the_least_direct_gap_over_the_band_gap_by_G₀W₀_from_HSE06_in_eV": 0}, "notes_on_the_results": {"notes": ["Band gap by G₀W₀: 3.77 eV, direct, at X.", "In HSE06, G₀W₀'s two edge states lie 2.73 eV apart. With bare exact exchange in place of HSE06's exchange and correlation they would lie 8.0 eV apart, so screening takes back 4.2 eV. The quasiparticles' weights Z are 0.80 at the top and 0.84 at the bottom.", "Convergence: 128 k-points, with the screening and the empty bands cut off at 100 eV, give an unconverged 3.41 eV. Extrapolating the mesh, from 64 and 128 points, changes that by +0.04 eV. Extrapolating the basis, by runs with harder PAW files and cutoffs of up to 600 eV on a coarser mesh, from r²SCAN, changes it by +0.32 eV. The numerical error is about ±0.06 eV, mostly from the basis.", "Spin–orbit coupling narrows r²SCAN's gap by 0.62 eV."], "on_the_method": {"caveats": ["The numerical error is about ±0.06 eV, mostly from the basis."], "uncertainty_of_the_calculation": {"band gap": "0.06 eV"}}}, "run_times": {"this_calculation": ["G₀W₀@HSE06 quasiparticle energies with their ground state, 2 runs (2 atoms, 134 bands, 100 eV screening cutoff): 3.3 min (4×4×4 k-mesh) and 5.6 min (128 k-points) on 4 vCPUs (Intel Xeon).", "G₀W₀@r²SCAN quasiparticle energies with their ground state, 4 runs (2 atoms, 2×2×2 k-mesh): from 12 s (134 bands, 100 eV screening cutoff) to 8.2 min (1,006 bands, 400 eV screening cutoff) on 4 vCPUs (Intel Xeon), summing to 17 min.", "r²SCAN+rVV10 single point with band energies (2 atoms, 256 k-points, bands at 10 k-points): 12 s on 4 vCPUs (Intel Xeon).", "r²SCAN single point, 2 runs (2 atoms): 1 s (256 k-points) and 1 s (686 k-points) on 4 vCPUs (Intel Xeon).", "r²SCAN single point with band energies, 2 runs (2 atoms, 256 k-points): 1 s (bands at 74 k-points) and 1 s (bands at 16 k-points) on 4 vCPUs (Intel Xeon).", "r²SCAN+SOC single point with band energies (2 atoms, 256 k-points, with a search for the band edges over many further k-points): 8 s on 4 vCPUs (Intel Xeon).", "Together these used 1.7 vCPU-hours."]}}